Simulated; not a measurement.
{"formula": "NdVO4", "space_group": "I4_1/amd", "property": "the gap in a hybrid whose exact exchange follows the crystal's screening at every distance", "method": {"name": "a range-separated dielectric-dependent hybrid, starting from the crystal as relaxed in r²SCAN", "program": "dft", "run_in": "DD-RSH-CAM", "in_general": "DD-RSH-CAM (Chen et al., 2018, Phys. Rev. Materials 2, 073803) has full exact exchange at short range, and at long range a share 1/ε∞, by r²SCAN. Elements beyond Ni bring spin–orbit coupling, except beside some lanthanides. Zero-point motion is omitted. On 37 semiconductors without O or Cu, at measured cells, its mean error was 0.16 eV, and plain HSE06's 0.22. Many oxides' gaps are 0.5 to 1 eV too wide. The DFT code gives the permittivity, the screening and the levels. Our own scripts fit the range, and find the band edges, taking levels between the k-mesh's points from a like hybrid of shorter range.", "caveats": ["Where a band edge is made of d levels whose shell isn't full, DD-RSH-CAM's gap can be far too wide: by 1 to 3 eV in the monoxides from MnO to NiO (Liu et al., 2020, J. Phys.: Condens. Matter 32, 015502). In our tests it is 0.7 eV too wide in TiO₂, whose shell is empty, and in LiCoO₂, whose cobalt has no moment, it is 6.5 eV where HSE06 gives 4.2.", "Our PAW files hold the 4f electrons of Nd in the core, as those of a trivalent ion, so its 4f moments and levels are left out unless a method treats that shell by name."]}, "notes": ["The DFT code calculated the crystal as relaxed in r²SCAN, with no atom moved, and made its orbitals self-consistent in the dielectric-dependent hybrid DD-RSH-CAM. Here its share of exact exchange falls from 100% at short range to 25.6% at long range, and the rest is PBE's. The share is half way down when two electrons are 0.36 Å apart.", "The 4f electrons of Nd are held in the core, so this is the gap between the other bands, and any 4f level inside it is missed. The hybrid's stated error wasn't measured on such crystals.", "The DFT code can't include spin–orbit coupling with that core.", "Where a band edge is made of d levels whose shell isn't full, DD-RSH-CAM's gap can be far too wide: by 1 to 3 eV in the monoxides from MnO to NiO (Liu et al., 2020, J. Phys.: Condens. Matter 32, 015502). In our tests it is 0.7 eV too wide in TiO₂, whose shell is empty, and in LiCoO₂, whose cobalt has no moment, it is 6.5 eV where HSE06 gives 4.2."], "values": {"band_gap_by_DD-RSH-CAM_in_eV": 6.21, "excess_of_the_least_direct_gap_over_the_band_gap_by_DD-RSH-CAM_in_eV": 0, "electronic_permittivity_by_r²SCAN": 3.91, "inverse_range_of_the_screening_in_Å⁻¹": 1.34}, "structure": {"origin_choice": 2, "cell": {"a": 7.362, "c": 6.437}, "sites": [["Nd", "4a", 0, 0.75, 0.125], ["V", "4b", 0, 0.25, 0.375], ["O", "16h", 0, 0.0708, 0.2062]], "relaxed_in": "r²SCAN", "starting_structure": "a measured one from the Crystallography Open Database"}, "notes_on_the_results": {"notes": ["The share at long range is the inverse of the electronic permittivity, which by perturbation theory in r²SCAN is 3.91, the mean of the principal values 3.64, 3.64 and 4.45.", "The inverse range, μ = 1.34 Å⁻¹, is fitted to the screening, as calculated at 702 wavevectors in the random-phase approximation on r²SCAN's bands.", "Band gap in DD-RSH-CAM, without spin–orbit coupling: 6.21 eV, direct, at Γ."]}, "run_times": {"this_calculation": ["r²SCAN DFPT permittivity and Born charges with their ground state (12 atoms, 45 k-points): 95 s on 4 vCPUs (AMD EPYC).", "RPA@r²SCAN dielectric matrix at one q-point with its ground state (12 atoms, 4 k-points, 728 empty bands, 150 eV screening cutoff): 7 s on 16 vCPUs (AMD EPYC).", "DD-RSH-CAM single point (12 atoms, 3×3×3 k-mesh): 28 s on 16 vCPUs (Intel Xeon).", "DD-RSH-CAM's screened stand-in single point with band energies (12 atoms, 3×3×3 k-mesh, bands at 5 k-points): 67 s on 16 vCPUs (Intel Xeon).", "Together these used 34 vCPU-minutes."]}}